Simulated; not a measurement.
{"formula": "K2PdVS4", "space_group": "Fddd", "property": "plasma frequency and Fermi velocity", "method": {"name": "r²SCAN+rVV10", "program": "The DFT code and BoltzTraP2 26.3.1", "known_error": "In our tests on 28 metals, its plasma frequencies missed the measured ones by 13% in the median and were mostly too high, most of all in the magnets Fe and FeSn, at 1.7 and 2.6 times the measured."}, "notes": ["BoltzTraP2 interpolated the bands from 706 irreducible k-points. The sums over the Fermi surface are at 300 K, without spin–orbit coupling. The plasma frequency is Drude's, unscreened. All electrons are taken to have one mean free path λ, which isn't calculated. Correlations that make electrons heavier are left out.", "These are the figures of the magnetic order that is given, and can change much with that order."], "caution": "The crystal's structure or ground state is in some doubt; see the notes after the results.", "values": {"plasma_frequency_eV": 1.06, "rms_fermi_velocity_1e5_m_per_s": 1.27, "resistivity_times_mean_free_path_1e-16_ohm_m2": 65.4, "lowest_plasma_frequency_eV": 0.77, "highest_plasma_frequency_eV": 1.41, "resistivity_times_mean_free_path_along_best_axis_1e-16_ohm_m2": 35.5, "resistivity_times_mean_free_path_along_worst_axis_1e-16_ohm_m2": 121}, "structure": {"origin_choice": 2, "cell": {"a": 5.564, "b": 12.794, "c": 21.698}, "sites": [["K", "16g", 0.125, 0.125, 0.3024], ["Pd", "8a", 0.125, 0.125, 0.125], ["V", "8b", 0.125, 0.125, 0.625], ["S", "32h", 0.0983, 0.272, 0.8189]], "relaxed_in": "r²SCAN+rVV10", "starting_structure": "a calculated one from the Alexandria database"}, "ground_state": {"method": "r²SCAN+rVV10", "program": "dft", "energy_above_hull_meV_per_atom": 82, "magnetic_order": "antiferromagnetic", "kind_of_order_is_decided_in_this_method": false}, "notes_on_the_results": {"notes": ["The plasma frequency is 1.41 eV along a, 0.90 along c and 0.77 along b, with a root mean square of 1.06. On their own k-mesh, these sums have 0.64 states per eV and atom at the Fermi level.", "The resistivity times λ is 35.5 × 10⁻¹⁶ Ω m² along a, 107 along c and 121 along b, with a harmonic mean of 65.4.", "The remaining notes are on the crystal's structure and ground state.", "The magnetic order is undecided, since the lowest states are too close to rank with confidence. Only some starts reach its moments, and DFT often gives such a metal moments that the real one lacks, so this one's may not be real."]}, "run_times": {"this_property": ["r²SCAN+rVV10 single point with band energies, 8 runs (16 atoms, 320 k-points, spin-polarised): from 76 s (bands at 48 k-points) to 3.7 min (bands at 353 k-points) on 16 vCPUs (Intel Xeon), summing to 18 min.", "BoltzTraP2, band interpolation and Boltzmann transport, 4 runs (16 atoms, 10 bands): from 3 s (48 irreducible k-points) to 6 s (706 irreducible k-points) on 4 vCPUs (Intel Xeon), summing to 16 s.", "Together these used 4.9 vCPU-hours."]}}